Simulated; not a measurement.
{"formula": "CuMnVO4", "space_group": "Cmcm", "property": "surface energy and band edges", "of": {"face": "(1 0 0)", "termination": "half a plane of O, with CuMnVO2 at 1.43 Å, 2 O at 2.88 Å and CuMnVO2 at 4.34 Å beneath it as cut"}, "method": {"name": "r²SCAN+U (U = 1.7 eV on Mn and 1 eV on V) on a slab, with HSE06 for the band edges that are marked so", "program": "dft", "known_error": "Magnets with a gap are untested, and on ten faces of other crystals ionisation energies were on average 0.8 eV too low in r²SCAN and 0.4 eV off in HSE06, and up to 1.7 and 1.1 too low. No slab in those tests had a U."}, "notes": ["The slab was started in the crystal's magnetic order, and no other was tried at the face.", "The moments are sizes, for each element's outermost atoms, however deep those lie. Each is within a sphere whose radius is about 0.4 of its atom's shortest bond, so a change in that bond at the face changes the value by that alone.", "The cut leaves half of one plane on each side, and a face that ends in a whole plane can have very different values.", "The cut breaks 14.4 Mn–O (2.19 Å) bonds per nm², for the two new faces together.", "With a U, the d or f electrons at a face may have several states, and no other was sought.", "The slab is bare and stoichiometric. A learned potential (PET-OMat) chose its cut and starting positions, from which r²SCAN+U relaxed it, with its middle held. A reconstruction may have been missed.", "The remaining notes are on the crystal's structure and ground state.", "r²SCAN binds monovalent Cu in oxides too weakly against divalent Cu and the metal, by about 0.1 eV for each Cu atom in our test against measurement. So it makes Cu₂O unstable against CuO and Cu, though the real one is stable.", "In our tests on oxides of divalent Mn or Ni, the gap in r²SCAN with a U was mostly too narrow, by up to 1.8 eV.", "r²SCAN+U can choose the wrong magnetic order, or give one to a crystal that really has none."], "caution": "Some of these results are doubtful; see the notes after them.", "structure": {"cell": {"a": 5.823, "b": 8.725, "c": 6.372}, "sites": [["Cu", "4c", 0, 0.3203, 0.25], ["Mn", "4a", 0, 0, 0], ["V", "4c", 0, 0.6394, 0.25], ["O", "8f", 0, 0.247, 0.5316], ["O", "8g", 0.2447, 0.5204, 0.25]], "relaxed_in": "r²SCAN+U (U = 1.7 eV on Mn and 1 eV on V)", "starting_structure": "a measured one from the Crystallography Open Database", "slab": {"atoms": 84, "thickness_A": 17.5, "surface_cell": {"a": 6.37, "b": 8.73, "gamma": 90.0}}}, "values": {"surface_energy_J_per_m2": 0.65, "ionisation_energy_eV": 5.31, "electron_affinity_eV": 4.06, "ionisation_energy_hse06_eV": 6.13, "electron_affinity_hse06_eV": 3.71, "gap_at_face_eV": 1.25, "tensile_surface_stress_averaged_over_directions_N_per_m": 0.6, "outer_atoms_move_out_from_slab_middle_A": {"O": -0.26}, "moment_within_spheres_of_topmost_atoms_μB": {"Mn": 4.01}, "their_moment_within_spheres_in_the_crystal_μB": {"Mn": 4.21}}, "ground_state": {"method": "r²SCAN+U", "program": "dft", "energy_above_hull_meV_per_atom": 25, "magnetic_order": "antiferromagnetic"}, "notes_on_the_results": {"notes": ["The surface stress isn't converged with thickness: a thinner slab gives 1.0 N/m."]}, "run_times": {"this_property": ["The learned potential PET-OMat, first guess at the structure, which DFT may not use (28 atoms): 10 s on 4 vCPUs (AMD EPYC).", "The learned potential PET-OMat, screening and relaxations of candidate slabs, 4 runs: from 3.4 min (at most 96 atoms, 1 face) to 15 min (at most 197 atoms, 5 faces) on 16 vCPUs (AMD EPYC), summing to 36 min.", "r²SCAN+U relaxation in a fixed cell, 6 runs (spin-polarised, cell with vacuum): from 46 s (56 atoms, 6 k-points, 6 steps) to 4.9 min (140 atoms, 4 k-points, 7 steps) on 16 vCPUs (AMD EPYC), summing to 11 min.", "r²SCAN+U single point, 11 runs (spin-polarised): from 12 s (28 atoms, 60 k-points) to 2.9 min (140 atoms, 6 k-points, cell with vacuum) on 16 vCPUs (AMD EPYC), summing to 11 min.", "r²SCAN+U single point (28 atoms, 42 k-points, spin-polarised): 48 s on 4 vCPUs (AMD EPYC).", "r²SCAN+U single point with band energies, 3 runs (spin-polarised, cell with vacuum): from 2.0 min (84 atoms, 12 k-points, bands at 16 k-points) to 9.5 min (140 atoms, 6 k-points, bands at 17 k-points) on 16 vCPUs, summing to 16 min.", "r²SCAN+U single point with band energies (28 atoms, 24 k-points, bands at 1 k-point, spin-polarised): 23 s on 4 vCPUs (AMD EPYC).", "HSE06 single point with band energies (28 atoms, 24 k-points, bands at 3 k-points, spin-polarised): 82 s on 16 vCPUs (AMD EPYC).", "HSE06 single point, 3 runs (spin-polarised, cell with vacuum): from 2.9 min (56 atoms, 6 k-points) to 6.0 min (84 atoms, 4 k-points) on 16 vCPUs (AMD EPYC), summing to 12 min.", "Together these used 23 vCPU-hours.", "These runs were for 3 cuts of its faces together."]}}